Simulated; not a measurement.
{"formula": "NiPd3", "space_group": "I4/mmm", "property": "electric field gradients and quadrupole couplings", "method": {"name": "r²SCAN", "program": "our DFT code", "known_error": "In our tests on 74 crystals, none a known magnet or with a U, 83 quadrupole couplings lay typically 10% from the measured ones, but small ones can be far off, and in four salts with nearly degenerate d orbitals Fe's Mössbauer splittings were mostly 1.6 to 3 times too large."}, "notes": ["The gradients are for atoms at rest. Vzz is the tensor's principal value of largest size. A coupling is the size of eQVzz/h, for the isotope's tabulated quadrupole moment Q (Stone, IAEA, INDC(NDS)-0833, 2021). A site's number counts its element's sites in the structure's order.", "The gradient at Ni is less sure than the known error says. In our repeats of gradients over 0.3 × 10²¹ V/m² that passed our other checks, our DFT code's and VASP's sizes differed by over a quarter at 17 of 48 sites of Ni and 12 of 44 of Ir, against 4% of all others.", "The gradients are those of the magnetic state, whose order, uneven filling of the orbitals or slight distortion can give a site a gradient or an asymmetry that the structure's symmetry forbids. Where it makes a site's atoms differ, the largest is given. An NQR line leaves out the hyperfine field of that order, which would split it.", "The remaining notes are on the crystal's structure and ground state.", "r²SCAN can give a metal moments that are too large, or that the real one lacks, and can choose the wrong order."], "caution": "Some of these results are doubtful; see the notes after them.", "structure": {"cell": {"a": 3.829, "c": 7.647}, "sites": [["Ni", "2a", 0, 0, 0], ["Pd", "2b", 0, 0, 0.5], ["Pd", "4d", 0, 0.5, 0.25]], "relaxed_in": "r²SCAN", "starting_structure": "a calculated one from the Alexandria database"}, "values": {"sites": {"Ni": {"Vzz_1e21_V_per_m2": 1.85, "asymmetry": 0.0, "Vzz_axis": "along c", "isotope": "61Ni", "quadrupole_coupling_size_MHz": 7.25, "highest_NQR_line_MHz": 3.63}, "Pd1": {"Vzz_1e21_V_per_m2": -2.39, "asymmetry": 0.0, "isotope": "105Pd", "quadrupole_coupling_size_MHz": 38.2, "highest_NQR_line_MHz": 11.5}, "Pd2": {"Vzz_1e21_V_per_m2": 0.19, "asymmetry": 0.0, "isotope": "105Pd", "quadrupole_coupling_size_MHz": 3.0, "highest_NQR_line_MHz": 0.899}}}, "ground_state": {"method": "r²SCAN", "program": "our DFT code", "energy_above_hull_meV_per_atom": 44, "magnetic_order": "ferromagnetic"}, "notes_on_the_results": {"notes": ["By Löwdin's projections, Ni's d orbitals hold 8.68 electrons, and dxy + dx²−y² − (dxz + dyz)/2 − dz² is +0.06, with z along the axis of Vzz. These counts move charge from anions to cations, so they compare only between sites with like neighbours, and to about 0.03 electron. A positive imbalance makes Vzz more positive, but uneven p orbitals, which aren't counted, often outweigh it.", "The gradient at Pd1 and Pd2 is what is left of large parts that cancel. In our repeats of gradients over 0.3 × 10²¹ V/m² that passed our other checks, our DFT code's and VASP's sizes differed by over a quarter at 3 of 36 sites of Pd and 12 of 55 of Pt.", "At Pd1 and Pd2, a coarser mesh of k-points may change the gradient by up to a quarter, or by 0.04 × 10²¹ V/m² where it is small.", "The remaining notes are on the crystal's structure and ground state.", "The crystal lies 44 meV per atom above another structure of this formula, one built by analogy with a form of NiPdPt₂, in space group P4/mmm."]}, "run_times": {"this_property": ["Our DFT code, r²SCAN single point with electric field gradients, 2 runs (4 atoms, spin-polarised): 39 s (6,615 k-points) and 81 s (18,000 k-points) on 16 vCPUs (AMD EPYC).", "Our DFT code, r²SCAN single point (4 atoms, 3,456 k-points, spin-polarised): 85 s on 4 vCPUs (AMD EPYC).", "Together these used 38 vCPU-minutes."]}}